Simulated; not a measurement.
{"formula": "CuPdRh2O6", "space_group": "Cmmm", "property": "Bader charges", "method": {"name": "r²SCAN+U (U = 3 eV on Cu), with Bader's analysis of the density", "program": "our DFT code", "known_error": "In our tests on over 100 crystals, our DFT code's and VASP's mean charges of an element differed by 0.01 e in the median, and by about 0.3 e at most, in perchlorates, where our DFT code's match a calculation with all the electrons."}, "notes": ["Sites are numbered by element in the order of the structure's list, and are given only where an element's atoms differ by 0.05 e or more.", "A Bader charge is not an oxidation state: in a salt it's usually smaller, and in an alloy it also counts how the atoms share the space.", "Our own script averages the atoms' charges, and gives any maximum of the density on a bond between two like atoms of a non-metal or metalloid to those atoms.", "Electrons between the atoms, as in an electride, count as an atom's unless the density has a maximum there.", "The remaining notes are on the crystal's structure and ground state.", "r²SCAN+U can choose the wrong magnetic order, or give one to a crystal that really has none."], "caution": "The crystal's structure or ground state is in some doubt; see the notes after the results.", "structure": {"cell": {"a": 7.219, "b": 9.923, "c": 3.063}, "sites": [["Cu", "2a", 0, 0, 0], ["Pd", "2b", 0.5, 0, 0], ["Rh", "4f", 0.25, 0.25, 0.5], ["O", "4j", 0, 0.1422, 0.5], ["O", "8p", 0.1885, 0.3629, 0]], "relaxed_in": "r²SCAN+U (U = 3 eV on Cu)", "starting_structure": "a calculated one from the Open Quantum Materials Database"}, "values": {"mean_charges_e": {"Cu": 1.2, "Pd": 1.08, "Rh": 1.6, "O": -0.92}, "charges_of_unlike_sites_e": {"O1": -0.98, "O2": -0.88}, "mean_basin_volumes_Å3": {"Cu": 10.3, "Pd": 14.4, "Rh": 11.3, "O": 10.4}}, "ground_state": {"method": "r²SCAN+U", "program": "our DFT code", "energy_above_hull_meV_per_atom": 83, "magnetic_order": "ferromagnetic", "kind_of_order_is_decided_in_this_method": false}, "notes_on_the_results": {"notes": ["The remaining notes are on the crystal's structure and ground state.", "The magnetic order is undecided, since the lowest states are too close to rank with confidence.", "The crystal comes out as a metal with its U, which suits insulators: a U favours moments, and an order of charges or orbitals that would open a gap can be missed.", "The ground state leaves out spin–orbit coupling, which is strong on Rh, and can change or remove the moments, and with them the order and any gap."]}, "run_times": {"this_property": ["Our DFT code, r²SCAN+U single point with Bader charges (10 atoms, 768 k-points, spin-polarised): 33 s on 16 vCPUs (AMD EPYC)."]}}